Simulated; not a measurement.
{"formula": "Sr3ZrTi2O9", "space_group": "C2/m", "property": "effective masses", "method": {"name": "r²SCAN without spin–orbit coupling or phonons, as the bare bands' conductivity masses, averaged over each edge's carriers at 300 K", "program": "The DFT code and BoltzTraP2 26.3.1", "known_error": "In our tests against HSE06 with spin–orbit coupling, r²SCAN's mean masses were 8% off for the electrons of 12 semiconductors and 13% off for the holes of nine, which were mostly too light."}, "notes": ["A carrier's mass is the harmonic mean over directions.", "The distance to the next band is the least at one k-point, among the states within 0.1 eV of the edge.", "Values are capped at 50 mₑ. A heavier mass is only rough, and the interpolation's noise can make it far too light.", "Coordinates of k are in the reciprocal axes of the conventional cell.", "The remaining notes are on the crystal's structure and ground state.", "The gap in r²SCAN is typically 20 to 30% too narrow, by our tests."], "values": {"electron_mass_mₑ": 0.8, "electron_masses_by_direction_mₑ": {"along a": 0.52, "along b": 0.54, "normal to the ab plane": "over 50"}, "electron_density_of_states_mass_mₑ": 1.5, "effective_density_of_conduction_states_at_300_K_per_cm3": 4.7e+19, "conduction_bottom_at": "zone-boundary point k = (0, 0, 0.5)", "distance_to_the_next_conduction_band_eV": 0.26, "hole_mass_mₑ": 2.2, "hole_masses_by_direction_mₑ": {"along b": 1.3, "normal to the ab plane": 2.8, "along a": 3.9}, "hole_density_of_states_mass_mₑ": 7.1, "effective_density_of_valence_states_at_300_K_per_cm3": 4.7e+20, "valence_top_at": "near k = (0.49, 0, −0.24)", "distance_to_the_next_valence_band_eV": 0.0}, "structure": {"cell": {"a": 7.921, "b": 8.026, "c": 12.522, "beta": 108.39}, "sites": [["Sr", "4g", 0, 0.2485, 0], ["Sr", "8j", 0.1702, 0.2495, 0.3396], ["Zr", "4i", 0.3343, 0, 0.1664], ["Ti", "2c", 0, 0, 0.5], ["Ti", "2d", 0, 0.5, 0.5], ["Ti", "4i", 0.1654, 0, 0.8288], ["O", "4h", 0, 0.2496, 0.5], ["O", "4i", 0.0469, 0, 0.6632], ["O", "4i", 0.0637, 0, 0.1427], ["O", "4i", 0.2601, 0, 0.5213], ["O", "4i", 0.2877, 0, 0.9939], ["O", "4i", 0.3843, 0, 0.3403], ["O", "4i", 0.3934, 0, 0.8034], ["O", "8j", 0.1644, 0.2424, 0.8313]], "relaxed_in": "r²SCAN", "starting_structure": "a calculated one from the Materials Project"}, "ground_state": {"method": "r²SCAN", "program": "dft", "energy_above_hull_meV_per_atom": 17, "magnetic_order": "none"}, "notes_on_the_results": {"notes": ["Electrons, whose edge lies at the zone-boundary point k = (0, 0, 0.5): 0.52 mₑ along a, 0.54 along b and over 11000 normal to the ab plane, with a harmonic mean of 0.80. Their density-of-states mass, with all bands and valleys, is 1.52 mₑ. At the edge's own wavevector, the next band lies 0.65 eV higher. Among the states within 0.1 eV of the edge, that vertical distance falls to about 0.26 eV.", "The valence band comes within 0.02 eV of its top at the zone-boundary point k = (0, 0, 0.5) too."]}, "run_times": {"this_property": ["r²SCAN single point with band energies, 5 runs (30 atoms, 24 k-points): from 13 s (bands at 42 k-points) to 79 s (bands at 320 k-points) on 16 vCPUs (AMD EPYC), summing to 4.4 min.", "r²SCAN single point with band energies (30 atoms, 24 k-points, bands at 1 k-point): 15 s on 4 vCPUs (AMD EPYC).", "BoltzTraP2, band interpolation and Boltzmann transport (30 atoms, 14 bands, 553 irreducible k-points): 7 s on 4 vCPUs (AMD EPYC).", "Together these used 71 vCPU-minutes."]}}